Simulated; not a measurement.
{"formula": "Li4(OH)3Cl", "space_group": "P2_1/m", "property": "dielectric response", "method": {"name": "r²SCAN perturbation theory, at 0 K", "program": "dft", "known_error": "In our tests against measurements, in r²SCAN, electronic permittivities of main-group and closed-shell compounds were typically 4% too high (65 crystals), and static ones under 20 were 4% off (85, mostly measured at room temperature), but no tested crystal was molecular or hydrogen-bonded."}, "notes": ["Harmonic stretches of bonds to H lie several per cent above the real ones.", "Any group that turns in the real crystal, and would add to the static permittivity, is held here in one orientation.", "The indices and the reflectance, at normal incidence, hold well below the gap and above the vibrations, and the polarisability is by Clausius and Mossotti's relation. A single permittivity is a mean over directions, and the single index and the reflectance follow from the mean electronic permittivity. The principal indices are listed lowest first, and the birefringence is their spread.", "Tensors have x along a and y in the plane of a and b, and a Born tensor is that of the atom at its site's listed position, with a row for each direction of the field. An element's sites are numbered in the structure's order.", "The listed frequencies are harmonic, at Γ and transverse, with each degenerate set given once. Stability away from Γ wasn't calculated.", "The remaining notes are on the crystal's structure and ground state.", "The gap in r²SCAN is typically 20 to 30% too narrow, by our tests."], "structure": {"cell": {"a": 5.345, "b": 7.337, "c": 6.174, "beta": 93.32}, "sites": [["Li", "2e", 0.0692, 0.25, 0.4191], ["Li", "2e", 0.3935, 0.25, 0.1693], ["Li", "4f", 0.3516, 0.516, 0.6439], ["O", "2e", 0.7511, 0.25, 0.2479], ["O", "4f", 0.2863, 0.0497, 0.3446], ["H", "2e", 0.8367, 0.25, 0.1146], ["H", "4f", 0.1872, 0.5384, 0.2623], ["Cl", "2e", 0.1732, 0.25, 0.8212]], "relaxed_in": "r²SCAN", "starting_structure": "a calculated one from the Materials Project"}, "values": {"static_permittivity": 4.61, "electronic_permittivity": 2.25, "ionic_permittivity": 2.36, "refractive_index": 1.5, "principal_refractive_indices": [1.495, 1.496, 1.506], "birefringence": 0.011, "reflectance_below_the_gap": 0.04, "electronic_polarisability_Å3_per_formula_unit": 8.47, "static_permittivity_tensor": [[5.09, 0, -0.22], [0, 4.52, 0], [-0.22, 0, 4.21]], "electronic_permittivity_tensor": [[2.26, 0, -0.02], [0, 2.24, 0], [-0.02, 0, 2.25]], "born_charges_e": [{"site": "Li1", "mean": 0.96, "tensor": [[0.89, 0, 0.03], [0, 0.93, 0], [0.04, 0, 1.07]]}, {"site": "Li2", "mean": 0.95, "tensor": [[0.97, 0, 0.09], [0, 0.87, 0], [0.08, 0, 1.01]]}, {"site": "Li3", "mean": 0.96, "tensor": [[0.99, 0.1, -0.04], [0.07, 0.99, -0.02], [-0.05, 0.01, 0.9]]}, {"site": "O1", "mean": -1.27, "tensor": [[-1.36, 0, -0.11], [0, -1.36, 0], [-0.04, 0, -1.08]]}, {"site": "O2", "mean": -1.3, "tensor": [[-1.35, 0.06, 0.06], [0.04, -1.26, 0.11], [0.05, 0.1, -1.28]]}, {"site": "H1", "mean": 0.35, "tensor": [[0.38, 0, -0.02], [0, 0.35, 0], [-0.05, 0, 0.31]]}, {"site": "H2", "mean": 0.35, "tensor": [[0.42, -0.06, 0], [-0.07, 0.36, 0.04], [0.01, 0.04, 0.28]]}, {"site": "Cl", "mean": -1.03, "tensor": [[-0.99, 0, -0.02], [0, -0.99, 0], [-0.04, 0, -1.1]]}], "infrared_active_frequencies_cm-1": [127, 131, 178, 188, 193, 233, 292, 309, 320, 359, 360, 415, 416, 424, 437, 448, 476, 479, 522, 539, 588, 606, 662, 686, 694, 741, 782, 3764, 3788, 3794], "permittivity_that_each_adds": [0.09, 0.29, 0.01, 0.11, 0.09, 0.04, 0.0, 0.02, 0.03, 0.01, 0.0, 0.01, 0.01, 0.01, 0.07, 0.53, 0.31, 0.42, 0.03, 0.03, 0.04, 0.09, 0.02, 0.01, 0.04, 0.04, 0.01, 0.0, 0.0, 0.0], "other_optical_frequencies_cm-1": [98, 106, 112, 157, 157, 206, 213, 270, 279, 316, 317, 331, 348, 380, 386, 392, 403, 456, 466, 483, 508, 525, 544, 572, 578, 667, 692, 717, 737, 801, 3762, 3789, 3792], "highest_polar_longitudinal_frequency_cm-1": 3799}, "ground_state": {"method": "r²SCAN", "program": "dft", "energy_above_hull_meV_per_atom": 0, "magnetic_order": "none"}, "notes_on_the_results": {"notes": ["Of the 2.36 that the ions add to the mean permittivity, 0.53 comes from the vibration at 448 cm⁻¹ (kinetic energy 61% Li and 37% O), 0.42 from that at 479 cm⁻¹ (65% Li and 34% O) and 0.31 from that at 476 cm⁻¹ (67% Li and 30% O). The lowest vibration that adds 0.1 or more is at 131 cm⁻¹ (67% Cl, 20% O and 11% Li), and adds 0.29. The polar vibrations' mean frequency, weighted by what each adds and taken over inverse squares, is 271 cm⁻¹. That leaves out those under 131 cm⁻¹, which together add only 0.09.", "The lowest optical vibration's kinetic energy is 38% Cl, 36% O and 24% Li, and the highest one's 94% H.", "The structure's symmetry forbids piezoelectricity."]}, "run_times": {"this_property": ["r²SCAN DFPT Γ-point phonons, permittivity and Born charges with their ground state (22 atoms, 45 k-points): 3.9 min on 16 vCPUs (Intel Xeon)."]}}